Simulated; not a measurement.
{"formula": "Ba3Gd2O7", "space_group": "I4/mmm", "property": "magnetic moments under pressure", "method": {"name": "r²SCAN, from cells of slightly less and more volume with the shape and atoms relaxed, at 0 K", "program": "dft", "known_error": "In our tests of r²SCAN on three strongly magnetic metals, the net moment's fall with pressure was within 12% of the measured one in two of them, but three times too small in YFe₂, and in 29 crystals whose d ln m/d ln V was 1 or more, another meta-GGA found no magnetic order in half, and typically differed by a factor of two in the rest."}, "notes": ["The remaining notes are on the crystal's structure and ground state.", "Without a U, r²SCAN can turn an insulating oxide or halide with moments into a metal.", "r²SCAN can give a metal moments that are too large, or that the real one lacks, and can choose the wrong order."], "caution": "The crystal's structure or ground state is in some doubt; see the notes after the results.", "values": {"log_moment_slope_with_log_volume": 0.22, "hydrostatic_bulk_modulus_GPa": 94.7}, "structure": {"cell": {"a": 4.403, "c": 22.027}, "sites": [["Ba", "2a", 0, 0, 0], ["Ba", "4e", 0, 0, 0.1847], ["Gd", "4e", 0, 0, 0.4002], ["O", "2b", 0, 0, 0.5], ["O", "4e", 0, 0, 0.2999], ["O", "8g", 0, 0.5, 0.0982]], "relaxed_in": "r²SCAN", "starting_structure": "a calculated one from the Alexandria database"}, "ground_state": {"method": "r²SCAN", "program": "dft", "energy_above_hull_meV_per_atom": 100, "magnetic_order": "ferromagnetic", "kind_of_order_is_decided_in_this_method": false}, "notes_on_the_results": {"notes": ["With 2% less and more volume (steps of 0.02 in ln V), and the shape and atoms relaxed, in the same magnetic order, the pressure changes by +1.98 and −1.81 GPa, which is a bulk modulus of 94.7 GPa. Each 1% of volume changes a by 0.34% and c by 0.32%.", "The integral of the spin density's size, which is 1.28 μB per atom, changes by −0.43% when squeezed and by +0.43% when stretched, so d ln m/d ln V is 0.22. The net moment doesn't change.", "The remaining notes are on the crystal's structure and ground state.", "The magnetic order is undecided, since the lowest states are too close to rank with confidence."]}, "run_times": {"this_property": ["r²SCAN relaxation in a fixed cell, 5 runs (12 atoms, 512 k-points, spin-polarised): from 18 s (1 step) to 34 s (5 steps) on 16 vCPUs (AMD EPYC), summing to 2.3 min."]}}